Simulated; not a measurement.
{"formula": "MgSiP2", "space_group": "I-42d", "property": "electronic permittivity and Born charges", "method": {"name": "HSE06 perturbation theory, with the ions held, on the structure from r²SCAN", "program": "dft", "known_error": "In our tests of HSE06 on 19 crystals without moments, the electronic permittivity was typically 2% from the measured one, and at worst 35% too low."}, "notes": ["The indices and the reflectance, at normal incidence, hold well below the gap and above the vibrations, and the polarisability is by Clausius and Mossotti's relation. A single permittivity is a mean over directions, and the single index and the reflectance follow from the mean electronic permittivity. The principal indices are listed lowest first, and the birefringence is their spread.", "Tensors have x along a and y in the plane of a and b, and a Born tensor is that of the atom at its site's listed position, with a row for each direction of the field.", "The structure's stability wasn't tested in HSE06.", "The remaining notes are on the crystal's structure and ground state.", "The gap in r²SCAN is typically 20 to 30% too narrow, by our tests."], "values": {"electronic_permittivity": 7.46, "refractive_index": 2.73, "principal_refractive_indices": [2.717, 2.717, 2.759], "birefringence": 0.042, "reflectance_below_the_gap": 0.215, "electronic_polarisability_Å3_per_formula_unit": 13.6, "electronic_permittivity_tensor": [[7.38, 0, 0], [0, 7.38, 0], [0, 0, 7.61]], "born_charges_e": [{"site": "Mg", "mean": 1.97, "tensor": [[2.1, 0.16, 0], [-0.16, 2.1, 0], [0, 0, 1.7]]}, {"site": "Si", "mean": 2.29, "tensor": [[2.22, -0.45, 0], [0.45, 2.22, 0], [0, 0, 2.44]]}, {"site": "P", "mean": -2.13, "tensor": [[-2.05, 0, 0], [0, -2.27, 0.21], [0, 0.12, -2.07]]}]}, "measured": ["Measured: electronic permittivity 7.423 (single crystal, in the basal plane, ellipsometry).", "Measured: electronic permittivity 7.622 (single crystal, along c, ellipsometry)."], "structure": {"cell": {"a": 5.721, "c": 10.195}, "sites": [["Mg", "4a", 0, 0, 0], ["Si", "4b", 0, 0, 0.5], ["P", "8d", 0.2927, 0.25, 0.125]], "relaxed_in": "r²SCAN", "starting_structure": "a calculated one from the Open Quantum Materials Database"}, "ground_state": {"method": "r²SCAN", "program": "dft", "energy_above_hull_meV_per_atom": 0, "magnetic_order": "none"}, "run_times": {"this_property": ["HSE06 single point (8 atoms, 3×3×3 k-mesh): 6 s on 16 vCPUs (AMD EPYC).", "HSE06 DFPT permittivity and Born charges with their ground state (8 atoms, 3×3×3 k-mesh, 4×4×4 k-mesh for the field's response in a reduced basis, 3×3×3 k-mesh for the exact exchange in that response): 5.9 min on 16 vCPUs (AMD EPYC).", "Together these used 96 vCPU-minutes."]}}